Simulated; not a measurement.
{"formula": "LiTlTcCl6", "space_group": "P-31c", "property": "phonon spectrum", "method": {"name": "harmonic phonons by finite displacements in r²SCAN+rVV10", "program": "Our DFT code for the forces and phonopy 4.13 for the interpolation, with our own scripts for the force constants and sums", "known_error": "In our tests of r²SCAN, 11 of 136 crystals with a measured structure had an imaginary mode, and in 7 crystals whose lowest mode was at 20i to 73i cm⁻¹, VASP's lay within 9 cm⁻¹ of it."}, "notes": ["Its magnetic state has less symmetry than its space group, as has any distortion that comes with it, which can split modes, and where it makes two kinds of one named point, the softer is listed.", "The LO–TO splitting is from Born charges and ε∞ found by perturbation theory in our DFT code with PBEsol+U, on the crystal as relaxed in PBEsol+U, with a U of 3.5 eV on Tc, so the longitudinal modes and the highest frequency are less sure than the rest.", "The zone's boundary is listed only where a wave doubles the cell.", "A negative frequency is an imaginary one.", "Wavevectors q are in the reciprocal axes of the conventional cell.", "The vibrations are calculated without spin–orbit coupling, which can shift them with such heavy atoms.", "The remaining notes are on the crystal's structure and ground state.", "Without a U, the gap in r²SCAN+rVV10 of a compound with moments on an open d shell can be several times too narrow.", "r²SCAN+rVV10 can choose the wrong magnetic order, or give one to a crystal that really has none."], "caution": "Some of these results are doubtful; see the notes after them.", "structure": {"cell": {"a": 6.356, "c": 13.76}, "sites": [["Li", "2c", "1/3", "2/3", 0.25], ["Tl", "2b", 0, 0, 0], ["Tc", "2d", "2/3", "1/3", 0.25], ["Cl", "12i", 0.0194, 0.3761, 0.6505]], "relaxed_in": "r²SCAN+rVV10", "starting_structure": "a calculated one from the Alexandria database"}, "values": {"has_imaginary_modes": null, "highest_frequency_cm-1": 374, "optical_frequencies_at_gamma_cm-1": [31, 32, 32, 34, 37, 37, 44, 44, 60, 69, 69, 69, 69, 95, 99, 118, 119, 120, 120, 122, 122, 150, 151, 159, 160, 160, 161, 195, 195, 196, 197, 197, 197, 237, 238, 252, 253, 253, 253, 272, 272, 279, 279, 306, 306, 315, 316, 331, 331, 335, 373], "frequencies_at_zone_boundary_cm-1": {"M": [-5, 11, 14, 20, 35, 35, 37, 39, 41, 46, 61, 62, 67, 70, 83, 84, 97, 99, 111, 111, 113, 115, 130, 131, 150, 150, 152, 152, 171, 172, 176, 177, 195, 195, 206, 208, 236, 237, 249, 249, 264, 268, 279, 285, 289, 293, 314, 317, 323, 324, 331, 332, 332, 349], "L": [9, 9, 25, 25, 30, 30, 38, 38, 43, 43, 61, 61, 69, 69, 84, 84, 98, 98, 111, 111, 114, 114, 130, 130, 150, 150, 152, 152, 172, 172, 177, 177, 195, 195, 207, 207, 236, 236, 249, 249, 266, 266, 284, 284, 288, 288, 314, 314, 327, 327, 331, 331, 339, 339], "A": [20, 20, 20, 20, 25, 25, 42, 42, 42, 42, 50, 50, 69, 69, 69, 69, 105, 105, 119, 119, 121, 121, 121, 121, 151, 151, 160, 160, 160, 160, 196, 196, 196, 196, 197, 197, 238, 238, 253, 253, 253, 253, 275, 275, 275, 275, 311, 311, 312, 312, 331, 331, 373, 373]}, "dispersion_cm-1": {"(ζ, 0, 0)": {"ζ = 0": [0, 0, 0, 31, 32, 32, 34, 37, 37, 44, 50, 60, 69, 69, 69, 70, 95, 99, 118, 119, 120, 120, 122, 122, 150, 151, 159, 160, 160, 161, 195, 195, 196, 197, 197, 197, 237, 238, 253, 253, 253, 263, 272, 279, 279, 295, 306, 315, 316, 331, 331, 335, 340, 373], "ζ = 1/4*": [-12, 15, 22, 31, 34, 35, 37, 38, 41, 44, 53, 55, 68, 72, 72, 76, 95, 98, 114, 114, 116, 118, 126, 127, 152, 153, 157, 158, 164, 165, 182, 183, 195, 196, 204, 206, 237, 237, 251, 251, 263, 266, 277, 277, 280, 296, 314, 319, 320, 330, 331, 333, 345, 348], "ζ = 1/3*": [-14, 12, 17, 31, 35, 36, 38, 40, 42, 42, 57, 59, 67, 72, 76, 80, 96, 98, 112, 113, 114, 116, 128, 129, 151, 152, 155, 156, 168, 168, 179, 179, 195, 196, 205, 207, 237, 237, 250, 250, 265, 266, 278, 280, 284, 294, 314, 321, 326, 327, 331, 333, 334, 347], "ζ = 1/2": [-5, 11, 14, 20, 35, 35, 37, 39, 41, 46, 61, 62, 67, 70, 83, 84, 97, 99, 111, 111, 113, 115, 130, 131, 150, 150, 152, 152, 171, 172, 176, 177, 195, 195, 206, 208, 236, 237, 249, 249, 264, 268, 279, 285, 289, 293, 314, 317, 323, 324, 331, 332, 332, 349]}, "(ζ, ζ, 0)": {"ζ = 0": [0, 0, 0, 31, 32, 32, 34, 37, 37, 44, 50, 60, 69, 69, 69, 70, 95, 99, 118, 119, 120, 120, 122, 122, 150, 151, 159, 160, 160, 161, 195, 195, 196, 197, 197, 197, 237, 238, 253, 253, 253, 263, 272, 279, 279, 295, 306, 315, 316, 331, 331, 335, 340, 373], "ζ = 1/3*": [26, 27, 30, 31, 32, 33, 37, 40, 42, 42, 50, 53, 71, 73, 82, 82, 98, 99, 110, 110, 115, 115, 131, 131, 147, 148, 156, 157, 170, 170, 175, 176, 196, 196, 206, 207, 238, 238, 251, 253, 270, 270, 271, 281, 286, 287, 314, 314, 326, 326, 333, 333, 334, 346], "ζ = 1/2": [-5, 11, 14, 20, 35, 35, 37, 39, 41, 46, 61, 62, 67, 70, 83, 84, 97, 99, 111, 111, 113, 115, 130, 131, 150, 150, 152, 152, 171, 172, 176, 177, 195, 195, 206, 208, 236, 237, 249, 249, 264, 268, 279, 285, 289, 293, 314, 317, 323, 324, 331, 332, 332, 349]}, "(0, 0, ζ)": {"ζ = 0": [0, 0, 0, 31, 32, 32, 37, 37, 44, 44, 45, 60, 69, 69, 69, 69, 99, 110, 118, 119, 120, 120, 122, 122, 150, 151, 159, 160, 160, 161, 195, 195, 196, 197, 197, 197, 237, 238, 252, 253, 253, 253, 272, 272, 279, 279, 306, 306, 315, 316, 331, 331, 369, 373], "ζ = 1/4*": [10, 10, 14, 27, 28, 30, 39, 39, 43, 43, 46, 56, 69, 69, 69, 69, 101, 109, 119, 119, 120, 120, 121, 122, 151, 151, 159, 160, 160, 160, 196, 196, 196, 196, 197, 197, 237, 238, 252, 253, 253, 253, 273, 273, 278, 278, 307, 308, 314, 315, 331, 331, 371, 374], "ζ = 1/2": [20, 20, 20, 20, 25, 25, 42, 42, 42, 42, 50, 50, 69, 69, 69, 69, 105, 105, 119, 119, 121, 121, 121, 121, 151, 151, 160, 160, 160, 160, 196, 196, 196, 196, 197, 197, 238, 238, 253, 253, 253, 253, 275, 275, 275, 275, 311, 311, 312, 312, 331, 331, 373, 373]}}, "density_of_states": {"bin_width_cm-1": 20, "percent_of_modes": [3, 11, 7, 6, 5, 7, 4, 7, 6, 5, 4, 4, 4, 6, 4, 4, 9, 2, 0], "percent_imaginary": 0.4}, "mean_frequency_cm-1": null, "zero_point_energy_meV_per_atom": null, "vibrational_entropy_J_per_K_mol_atoms": null, "isochoric_heat_capacity_J_per_K_mol_atoms": null}, "ground_state": {"method": "r²SCAN+rVV10", "program": "our DFT code", "energy_above_hull_meV_per_atom": 57, "magnetic_order": "antiferromagnetic"}, "notes_on_the_results": {"notes": ["The force constants are from frozen waves at 6 distinct wavevectors, on a superlattice that is at least 12 Å across. One more wave was calculated, where the interpolation was imaginary.", "It isn't settled whether any mode is imaginary. The lowest calculated mode is 10i cm⁻¹ at q = (1/3, 0, 0). That mode's stiffness is within the calculation's noise of zero. It has 67% of its kinetic energy on Cl, 16% on Tl and 16% on Tc. Cl moves furthest.", "The optical frequencies at Γ are without the shift of the longitudinal modes, which takes none above the highest.", "The sums over the modes don't count as values, since they need every mode to be real, which is in doubt. With every imaginary mode, which is 0.4% of all, taken as a real one of the same size, the sums over the zone give a mean frequency of 167 cm⁻¹, a zero-point energy of 31.0 meV per atom, and at 298 K an entropy of 38.6 and a heat capacity of 23.2 J/(K·mol of atoms). The lowest gap in the spectrum runs from 84 to 95 cm⁻¹.", "The forces are those of its calculated antiferromagnetic order at 0 K.", "The dispersion's lines are in the reciprocal axes of the conventional cell, and run from Γ up to the wave that doubles the primitive cell. A point with * is interpolated, which is least sure for the lowest branches, and can make a real mode imaginary. At ζ = 0 the longitudinal modes have their shift for that direction. A mode with * that lies below the lowest calculated one may be the interpolation's own error. The moments make some equivalent directions unlike. Each line is only one of those, and its indices don't say which. Here the interpolation may well make the lowest modes too soft."]}, "run_times": {"this_property": ["Our DFT code, r²SCAN+rVV10 single point, 165 runs (spin-polarised): from 23 s (36 atoms, 30 k-points) to 5.1 min (108 atoms, 10 k-points) on 16 vCPUs, summing to 4.7 h.", "Our DFT code, PBEsol+U single point (36 atoms, 12 k-points, spin-polarised): 12 s on 16 vCPUs (AMD EPYC).", "Our DFT code, PBEsol+U relaxation, 2 runs (36 atoms, spin-polarised): 16 s (12 k-points, 6 steps) and 20 s (54 k-points, 2 steps) on 16 vCPUs (AMD EPYC).", "Our DFT code, PBEsol+U single point with band energies, 2 runs (36 atoms, 54 k-points, spin-polarised): 34 s (bands at 20 k-points) and 43 s (bands at 47 k-points) on 16 vCPUs (AMD EPYC).", "Our DFT code, PBEsol+U DFPT permittivity and Born charges with their ground state (36 atoms, 16 k-points, further k-points of its own for the field's response, spin-polarised): 4.8 min on 16 vCPUs (AMD EPYC).", "phonopy, phonon spectrum and thermal properties from given force constants (18 atoms): 6 s on 4 vCPUs (AMD EPYC).", "phonopy, phonon density of states from given force constants (18 atoms): 6 s on 4 vCPUs (Intel Xeon).", "phonopy, phonon dispersion from given force constants (18 atoms): 2 s on 4 vCPUs (Intel Xeon).", "Together these used 77 vCPU-hours."]}}